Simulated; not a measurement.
{"reaction": "[Zr(OH)₂(H₂O)₆]²⁺ + C₆H₆O ⇌ [Zr(C₆H₅O)(OH)(H₂O)₆]²⁺ + H₂O", "what": "Exchange of hydroxide, oxide or water for C₆H₆O, to give Zr(IV) with 1 × phenolate, at a net charge of +2", "ligand": {"name": "phenolate", "as_a_neutral_molecule": "C₆H₆O", "SMILES_without_its_movable_protons,_and_with_its_donors_numbered": "[O-:1]c1ccccc1"}, "about": "An equilibrium in water at 25 °C and infinite dilution, of the sort that decides what wet etches, cleans and polishes dissolve and keep in solution. A complex here has one central atom, and is given in its lowest form found, with whatever number of bound waters that has. Ions and ligands are crossed to fill series, so many of these species would really precipitate, polymerise or react further, or form too slowly to be seen, and none of that is considered.", "series": ["Exchange of hydroxide, oxide or water for C₆H₆O, to give M(IV) with 1 × phenolate, at a net charge of +2", "Exchange of hydroxide, oxide or water for L, with a charge of 0, to give Zr(IV) with 1 × L, at a net charge of +2", "Exchange of hydroxide, oxide or water for C₆H₆O, to give Zr(IV) with n × phenolate, at a net charge of +2", "Exchange of hydroxide, oxide or water for C₆H₆O, to give Zr(IV) with 1 × phenolate, at a net charge of q"], "method": {"solvent": "There are two models of the water, both inside a continuum. The fuller one gives each solute 12 explicit outer waters, beyond any that are bound to its centre. The other has no outer waters. The continuum has no hydrogen bonds, and hydrates small or highly charged ions too weakly, so without outer waters a reaction that neutralises charge is often too favourable by many powers of ten.", "structures": "The learned potential OrbMol-v2, with a cheap continuum and corrections from DFT, searched the number of bound waters, the donors, the protons' places, the shape and the conformation. The lowest forms were then relaxed in B3LYP-D4 by PySCF, in C-PCM water with SMD's radii, with def2-SVP on H to F, def2-TZVP on heavier atoms (less the main groups' f functions), and diffuse functions on N, chalcogens and halogens. They were ranked by their free energy in ωB97M-V, the main method, less 8 kJ/mol for each bound water, which is our estimate of its gain from outer waters. The lowest was given outer waters, as were any close second and any likely form with one or two more bound waters, which may last only among outer ones. The lowest of those was then taken, by that method and the potential's vibrations, or by DFT's own where those were in doubt. It's used in every method. The model with no outer waters uses the form from which that cluster was begun, which needn't be its own lowest. Except under its clusters, a species is described below as it is with no outer waters.", "outer_waters": "The learned potential searched about 250 arrangements of the outer waters on that form, and B3LYP-D4 relaxed the whole of the likeliest cluster in which the solute keeps its protons and ligands. Its vibrations are from one-sided differences of DFT's forces, less the potential's estimate of their anharmonic error. A solute X has the chemical potential of X(H₂O)₁₂, less that of (H₂O)₁₂ at a twelfth of the liquid's concentration. One minimum so stands for the liquid's many arrangements. Bound waters may come off as it relaxes, which leaves more than 12 outer ones, and those further ones are subtracted at water's own chemical potential. The solute's conformation isn't searched again among the waters, so it may keep an inner hydrogen bond that they would really open. A free ligand, or an ion with only water's ligands, usually has the mean of two or three independent searches. Any CCSD(T) value with outer waters is ωB97M-V's, plus what CCSD(T) changes in the reaction without them, in which each proton is for this counted as H₃O⁺ less H₂O. There is none if a species has another form among the waters.", "free_energies": "All methods share the terms for nuclear motion: a rigid rotor with B3LYP-D4's unscaled harmonic vibrations, from differences of its forces, with Grimme's free-rotor entropy for modes under about 100 cm⁻¹. Small imaginary wavenumbers, which waters' nearly free turns often give, count as real. The terms include the spin's multiplicity and the symmetry number, which for a complex and its clusters is that of its donors on the nearest ideal polyhedron, halved if it's chiral and its ligand isn't. A linear complex has the whole molecule's, if that is larger. Other forms, conformers and orbital degeneracy aren't counted. Solutes are at 1 mol/L, and water is the pure liquid.", "stand_ins": "So it searched again, with a closed-shell element standing in for the centre, for the outer waters of [Zr(OH)₂(H₂O)₆]²⁺, and for the outer waters of [Zr(C₆H₅O)(OH)(H₂O)₆]²⁺. DFT relaxed both results with the real element, and the second was taken if it was clearly lower or a new form.", "energies": "Final energies are single points by PySCF, in the def2-TZVPD basis with density fitting, in SMD's continuum of water at 25 °C, with SMD18's radii for Br and I and at least 2 Å for each metal. Elements past Kr have def2's scalar-relativistic core potentials, and there is no other relativity, no spin–orbit coupling and no counterpoise correction. The second continuum is C-PCM, with 1.2 times the van der Waals radii (1.32 Å for H, and at least 2.4 Å for metals) and no surface tensions. The values in a vacuum are on the same structures. There most ions with two or more negative charges don't bind their last electrons, which only the basis holds in. ", "water": "With outer waters, a water molecule's chemical potential is the step from (H₂O)₁₂ to (H₂O)₁₃, by the means of about 16 searches of each. Without them, it's that of one molecule in the continuum, at 55.34 mol/L.", "properties": "Charges, spins and Wiberg's bond orders are of ωB97M-V's orbitals in SMD, in intrinsic atomic orbitals that are built on the free atoms' Hartree–Fock orbitals. The frontier levels are that calculation's too, where the lowest empty one is often a diffuse state, and the dipole is about the centre of mass.", "tests": "Of 464 species that were searched again with twice the starts, 13 came out over 14 kJ/mol lower with outer waters, which is 2.5 powers of ten in a constant, and 13 as much higher. The largest fall was 25 kJ/mol. Of 925 searches of outer waters on ions that had several, 1 ended over 25 kJ/mol above their middle one, or the lower of two. Such a stray is left out, but wouldn't be noticed in a complex with a ligand, which nearly always has only one. In 189 reactions with no outer waters, ωB97M-V/def2-QZVPPD was 2.9 kJ/mol from the main method on average (4.2% of their free energies' mean size). In 189 reactions with no outer waters, ωB97M-V by Psi4 was 0.9 kJ/mol from the main method on average (1.3% of their free energies' mean size).", "runs": "The runs below include those on rival forms, whose warnings needn't apply to the forms that are used."}, "results": [{"model": "with 12 outer waters", "equation": "[Zr(OH)₂(H₂O)₆]²⁺ + C₆H₆O ⇌ [Zr(C₆H₅O)(OH)(H₂O)₆]²⁺ + H₂O", "known_error": "We found too few measured constants of this sort to check it. As a rough guide, this is the check of our binding constants. Against 553 binding constants that were measured, or follow from measured constants, ωB97M-V's values with 12 outer waters were 2.5 powers of ten off on average (50% of their mean size), with a mean error of +1.8.", "scatter": "Independent searches of one solute's outer waters scatter by about 6 kJ/mol, which here is a standard deviation of about 1.4 in the value.", "log₁₀ K of exchange": {"ωB97M-V": 1.0, "PBE0-D3(BJ)": 2.0, "r²SCAN-D4": 0.8}, "agreement": "The 3 methods agree in sign, and span 1.2, or 120% of ωB97M-V's value. They share the structures and the model of the water, whose errors aren't in that spread."}, {"model": "with no outer waters", "equation": "[Zr(OH)₂(H₂O)₆]²⁺ + C₆H₆O ⇌ [Zr(C₆H₅O)(OH)(H₂O)₆]²⁺ + H₂O", "known_error": "We found too few measured constants of this sort to check it. As a rough guide, this is the check of our binding constants. Against 553 binding constants that were measured, or follow from measured constants, ωB97M-V's values with no outer waters were 9.3 powers of ten off on average (185% of their mean size), with a mean error of +9.3.", "log₁₀ K of exchange": {"ωB97M-V": 1.0, "PBE0-D3(BJ)": 1.6, "r²SCAN-D4": 0.9, "LC-ωPBE-D3(BJ)": 1.6}, "agreement": "The 4 methods agree in sign, and span 0.7, or 70% of ωB97M-V's value. They share the structures and the model of the water, whose errors aren't in that spread.", "in_another_continuum": {"ωB97M-V in C-PCM": 1.6}}], "free_energy's_parts_kJ_per_mol": {"ωB97M-V energy in a vacuum": -105.5, "ωB97M-V SMD solvation": 82.3, "B3LYP-D4 nuclear motion, with spin and symmetry": 17.2, "total with no outer waters": -6.0, "ωB97M-V change to the model with outer waters": 0.4, "total with 12 outer waters": -5.6}, "species": [{"species": "[Zr(OH)₂(H₂O)₆]²⁺", "spin": "singlet", "coordination_number": 8, "shape": "dodecahedral", "bonds_to_the_centre": [{"donor": "OH", "B3LYP-D4_lengths_Å": [1.996, 2.001], "ωB97M-V_bond_orders": [0.89, 0.87]}, {"donor": "H₂O", "B3LYP-D4_lengths_Å": [2.3, 2.323, 2.332, 2.338, 2.381, 2.392], "ωB97M-V_bond_orders": [0.33, 0.32, 0.32, 0.32, 0.28, 0.27]}], "ωB97M-V_charges_e": {"Zr": 1.77, "H₂O, on average": 0.18, "OH, on average": -0.44}, "most_positive_proton": {"on": "O", "ωB97M-V_charge_e": 0.444, "B3LYP-D4_bond_length_Å": 0.972}, "ωB97M-V_levels_eV": {"highest filled": -11.054, "lowest empty": 0.344}, "ωB97M-V_dipole_D": 14.17, "ωB97M-V_SMD_solvation_energy_kJ_per_mol": -979.8, "B3LYP-D4_zero_point_energy_kJ_per_mol": 458.8, "symmetry_number": 1.0, "searched": {"relaxations by the learned potential": 264, "constitutions ranked by DFT": 17, "forms that DFT began to relax": 6}, "other_forms": [{"form": "[Zr(OH)₂(H₂O)₅]²⁺", "spin": "singlet", "shape": "pentagonal bipyramidal", "donors": {"H₂O": 5, "OH": 2}, "free_energy_above_it_with_no_outer_waters_kJ_per_mol": {"ωB97M-V": -6.2, "PBE0-D3(BJ)": -12.3, "r²SCAN-D4": -5.9, "LC-ωPBE-D3(BJ)": -12.0}}, {"form": "[Zr(OH)₂(H₂O)₄]²⁺", "spin": "singlet", "shape": "octahedral", "donors": {"H₂O": 4, "OH": 2}, "free_energy_above_it_with_no_outer_waters_kJ_per_mol": {"ωB97M-V": -8.0, "PBE0-D3(BJ)": -19.2, "r²SCAN-D4": -4.3, "LC-ωPBE-D3(BJ)": -20.5}}], "forms_compared_with_outer_waters": {"about": "Each is from its own search, and as DFT left it. Their free energies are by ωB97M-V and the learned potential's vibrations, and are unsure by about 10 kJ/mol. ", "forms": [{"form": "[Zr(OH)₂(H₂O)₆]²⁺", "spin": "singlet", "shape": "dodecahedral", "donors": {"H₂O": 6, "OH": 2}, "free_energy_kJ_per_mol": 0}, {"form": "[Zr(OH)₂(H₂O)₅]²⁺", "spin": "singlet", "shape": "capped trigonal prismatic", "donors": {"H₂O": 5, "OH": 2}, "free_energy_kJ_per_mol": 5}]}, "its_clusters_with_outer_waters": [{"hydrogen_bonds_given_to_the_outer_waters": 10, "hydrogen_bonds_taken_from_them": 3, "ωB97M-V_charge_on_them_e": 0.53, "B3LYP-D4_bonds_to_the_centre_Å": {"OH": [2.053, 2.084], "H₂O": [2.242, 2.257, 2.299, 2.326, 2.329, 2.366]}, "ωB97M-V_chemical_potential_less_that_with_no_outer_waters_kJ_per_mol": -45.2}, {"hydrogen_bonds_given_to_the_outer_waters": 12, "hydrogen_bonds_taken_from_them": 3, "ωB97M-V_charge_on_them_e": 0.61, "B3LYP-D4_bonds_to_the_centre_Å": {"OH": [2.061, 2.082], "H₂O": [2.25, 2.255, 2.301, 2.322, 2.337, 2.343]}, "ωB97M-V_chemical_potential_less_that_with_no_outer_waters_kJ_per_mol": -49.7}]}, {"species": "C₆H₆O", "spin": "singlet", "most_positive_proton": {"on": "O", "ωB97M-V_charge_e": 0.419, "B3LYP-D4_bond_length_Å": 0.97}, "ωB97M-V_most_negative_donor's_charge_e": -0.57, "ωB97M-V_levels_eV": {"highest filled": -8.625, "lowest empty": 1.173}, "ωB97M-V_dipole_D": 1.96, "ωB97M-V_SMD_solvation_energy_kJ_per_mol": -23.2, "B3LYP-D4_zero_point_energy_kJ_per_mol": 273.9, "symmetry_number": 1, "searched": {"relaxations by the learned potential": 132, "constitutions ranked by DFT": 1, "forms that DFT began to relax": 1}, "its_clusters_with_outer_waters": [{"hydrogen_bonds_given_to_the_outer_waters": 1, "hydrogen_bonds_taken_from_them": 2, "ωB97M-V_charge_on_them_e": 0.02, "ωB97M-V_chemical_potential_less_that_with_no_outer_waters_kJ_per_mol": 15.0}, {"hydrogen_bonds_given_to_the_outer_waters": 1, "hydrogen_bonds_taken_from_them": 2, "ωB97M-V_charge_on_them_e": 0.0, "ωB97M-V_chemical_potential_less_that_with_no_outer_waters_kJ_per_mol": 13.9}, {"hydrogen_bonds_given_to_the_outer_waters": 1, "hydrogen_bonds_taken_from_them": 2, "ωB97M-V_charge_on_them_e": 0.0, "ωB97M-V_chemical_potential_less_that_with_no_outer_waters_kJ_per_mol": 15.1}]}, {"species": "[Zr(C₆H₅O)(OH)(H₂O)₆]²⁺", "spin": "singlet", "coordination_number": 8, "shape": "dodecahedral", "bonds_to_the_centre": [{"donor": "phenolic O of C₆H₅O", "B3LYP-D4_lengths_Å": [2.001], "ωB97M-V_bond_orders": [0.8]}, {"donor": "OH", "B3LYP-D4_lengths_Å": [1.998], "ωB97M-V_bond_orders": [0.88]}, {"donor": "H₂O", "B3LYP-D4_lengths_Å": [2.29, 2.294, 2.313, 2.333, 2.381, 2.391], "ωB97M-V_bond_orders": [0.34, 0.34, 0.33, 0.32, 0.29, 0.28]}], "ωB97M-V_charges_e": {"Zr": 1.76, "C₆H₅O": -0.47, "H₂O, on average": 0.19, "OH": -0.43}, "most_positive_proton": {"on": "O", "ωB97M-V_charge_e": 0.444, "B3LYP-D4_bond_length_Å": 0.971}, "ωB97M-V_levels_eV": {"highest filled": -8.618, "lowest empty": 0.4}, "ωB97M-V_dipole_D": 16.26, "ωB97M-V_SMD_solvation_energy_kJ_per_mol": -890.0, "B3LYP-D4_zero_point_energy_kJ_per_mol": 673.1, "symmetry_number": 0.5, "searched": {"relaxations by the learned potential": 176, "constitutions ranked by DFT": 14, "forms that DFT began to relax": 9}, "other_forms": [{"form": "[Zr(C₆H₅O)(OH)(H₂O)₄]²⁺", "spin": "singlet", "shape": "octahedral", "donors": {"phenolic O of C₆H₅O": 1, "H₂O": 4, "OH": 1}, "free_energy_above_it_with_no_outer_waters_kJ_per_mol": {"ωB97M-V": 1.8, "PBE0-D3(BJ)": -9.6, "r²SCAN-D4": 4.7, "LC-ωPBE-D3(BJ)": -10.4}}, {"form": "[Zr(C₆H₅O)(OH)(H₂O)₅]²⁺", "spin": "singlet", "shape": "pentagonal bipyramidal", "donors": {"phenolic O of C₆H₅O": 1, "H₂O": 5, "OH": 1}, "free_energy_above_it_with_no_outer_waters_kJ_per_mol": {"ωB97M-V": 11.9, "PBE0-D3(BJ)": 5.1, "r²SCAN-D4": 10.8, "LC-ωPBE-D3(BJ)": 6.6}}], "B3LYP-D4_harmonic_wavenumbers_cm⁻¹": "7 36 48 68 100 111 125 130 143 152 160 170 173 188 194 202 212 220 223 234 236 240 254 262 269 279 296 299 324 328 353 373 380 418 429 430 448 467 475 530 541 578 589 597 608 621 628 632 663 716 784 791 845 885 925 999 1007 1022 1039 1083 1150 1161 1291 1306 1355 1474 1510 1542 1550 1569 1573 1576 1616 1626 1642 3174 3180 3189 3195 3201 3716 3728 3732 3739 3740 3745 3806 3809 3813 3814 3820 3822 3822", "B3LYP-D4_atoms_Å": "Zr 0.000 0.000 0.000; O 1.273 0.043 -1.543; C 2.242 -0.643 -2.175; C 3.580 -0.542 -1.749; C 4.578 -1.266 -2.407; C 4.262 -2.096 -3.490; C 2.932 -2.193 -3.914; C 1.924 -1.474 -3.266; H 3.821 0.110 -0.906; H 5.614 -1.180 -2.068; H 5.047 -2.660 -3.999; H 2.674 -2.834 -4.762; H 0.885 -1.537 -3.600; O -0.615 1.830 -1.309; O 1.777 -0.973 1.115; O 0.773 1.414 1.182; O -1.820 -0.647 -1.237; O -0.842 -1.202 1.758; O 0.137 -2.308 -0.610; O -1.962 1.067 0.824; H -1.035 2.571 -0.842; H 0.123 2.200 -1.820; H 2.352 -1.574 0.611; H 2.360 -0.303 1.510; H 0.380 2.296 1.244; H -1.716 -1.493 -1.705; H -2.206 -0.014 -1.865; H -1.786 -1.429 1.786; H -0.355 -1.967 2.105; H 0.206 -2.992 0.075; H 0.794 -2.545 -1.288; H -1.928 1.306 1.765; H -2.810 0.612 0.693", "forms_compared_with_outer_waters": {"about": "Each is from its own search, and as DFT left it. Their free energies are by ωB97M-V and the learned potential's vibrations, and are unsure by about 10 kJ/mol. ", "forms": [{"form": "[Zr(C₆H₅O)(OH)(H₂O)₆]²⁺", "spin": "singlet", "shape": "dodecahedral", "donors": {"phenolic O of C₆H₅O": 1, "H₂O": 6, "OH": 1}, "free_energy_kJ_per_mol": 0}, {"form": "[Zr(C₆H₅O)(OH)(H₂O)₄]²⁺", "spin": "singlet", "shape": "octahedral", "donors": {"phenolic O of C₆H₅O": 1, "H₂O": 4, "OH": 1}, "free_energy_kJ_per_mol": 20}]}, "its_clusters_with_outer_waters": [{"hydrogen_bonds_given_to_the_outer_waters": 11, "hydrogen_bonds_taken_from_them": 3, "ωB97M-V_charge_on_them_e": 0.58, "B3LYP-D4_bonds_to_the_centre_Å": {"phenolic O of C₆H₅O": [2.043], "OH": [2.059], "H₂O": [2.232, 2.26, 2.285, 2.294, 2.352, 2.426]}, "ωB97M-V_chemical_potential_less_that_with_no_outer_waters_kJ_per_mol": -41.4}], "the_first_cluster's_B3LYP-D4_atoms_Å": "Zr 0.000 0.000 0.000; O 1.214 0.276 -1.619; C 2.308 -0.299 -2.143; C 3.594 0.127 -1.757; C 4.727 -0.501 -2.278; C 4.605 -1.561 -3.186; C 3.330 -1.974 -3.587; C 2.187 -1.347 -3.078; H 3.686 0.945 -1.041; H 5.719 -0.162 -1.965; H 5.496 -2.052 -3.585; H 3.218 -2.788 -4.307; H 1.191 -1.651 -3.411; O -0.729 1.973 -1.208; O 1.949 -0.736 0.939; O 0.725 1.526 1.178; O -1.659 -0.662 -1.338; O -0.577 -1.367 1.704; O 0.320 -2.225 -0.692; O -1.933 0.837 0.909; H -0.838 2.746 -0.598; H -0.010 2.206 -1.818; H 2.474 -1.492 0.581; H 2.594 -0.037 1.202; H 0.296 2.399 1.098; H -2.008 -1.595 -1.379; H -2.304 -0.059 -1.768; H -1.484 -1.807 1.606; H 0.048 -2.102 1.869; H 0.563 -2.883 0.006; H 0.947 -2.356 -1.423; H -1.928 1.447 1.685; H -2.815 0.390 0.901; O -0.920 3.872 0.725; H -1.334 3.650 1.589; H -0.500 4.739 0.828; O -5.289 0.084 -1.547; H -4.555 0.627 -1.921; H -6.101 0.592 -1.697; O -1.865 2.621 2.984; H -1.129 2.206 3.501; H -2.616 2.717 3.589; O -2.886 -2.572 1.367; H -3.524 -1.825 1.298; H -2.821 -2.903 0.444; O 3.417 -2.898 0.139; H 4.344 -2.849 0.422; H 3.452 -2.972 -0.829; O -4.390 -0.303 0.981; H -4.818 -0.155 0.100; H -4.980 0.090 1.641; O 3.350 1.518 1.646; H 2.392 1.746 1.522; H 3.501 1.577 2.602; O -3.085 1.387 -2.528; H -2.949 1.411 -3.488; H -2.299 1.826 -2.132; O 1.080 -3.692 1.441; H 0.844 -4.626 1.542; H 2.019 -3.670 1.163; O 0.373 1.334 3.866; H 0.173 0.419 4.118; H 0.572 1.292 2.894; O -2.754 -3.084 -1.367; H -2.312 -3.803 -1.843; H -3.652 -2.975 -1.781; O -5.165 -2.527 -2.429; H -5.904 -3.009 -2.027; H -5.280 -1.590 -2.140"}], "run_times": ["a search by a learned potential (OrbMol-v2, with a cheap continuum), with single points by B3LYP-D4 in C-PCM water in PySCF, 3 runs (3 to 26 atoms): 18 to 331 s each on 8 vCPUs (AMD EPYC).", "relaxation of the likeliest forms by B3LYP-D4 in C-PCM water, in PySCF, 2 runs (20 to 26 atoms): 245 to 623 s each on 8 vCPUs (AMD EPYC, Intel Xeon).", "a search by a learned potential (OrbMol-v2, with a cheap continuum), with single points and forces by B3LYP-D4 in C-PCM water in PySCF, 2 runs (26 to 36 atoms): 395 to 2,190 s each on 8 vCPUs (AMD EPYC).", "relaxation of the likeliest forms by B3LYP-D4 in C-PCM water, in PySCF, 2 runs (3 to 13 atoms): 17 to 45 s each on 4 vCPUs (AMD EPYC).", "vibrations by B3LYP-D4 in C-PCM water, in PySCF, 2 runs (3 to 13 atoms): 5 to 254 s each on 4 vCPUs (AMD EPYC).", "def2-TZVPD single points in PySCF, in four functionals in SMD water, and in ωB97M-V also in C-PCM and a vacuum, 7 runs (3 to 23 atoms): 11 to 775 s each on 4 vCPUs (AMD EPYC, Intel Xeon).", "vibrations by B3LYP-D4 in C-PCM water, in PySCF, 6 runs (17 to 30 atoms): 236 to 1,285 s each on 16 vCPUs (AMD EPYC, Intel Xeon).", "a search of outer waters by a learned potential (OrbMol-v2, with a cheap continuum), 9 runs (49 to 69 atoms): 500 to 1,696 s each on 32 vCPUs (AMD EPYC, Intel Xeon).", "relaxation with outer waters by B3LYP-D4 in C-PCM water, in PySCF, 11 runs (49 to 59 atoms): 419 to 1,920 s each on 16 vCPUs (AMD EPYC, Intel Xeon).", "a search of outer waters by a learned potential (OrbMol-v2, with a cheap continuum), with a closed-shell stand-in for the centre, 6 runs (56 to 69 atoms): 1,024 to 2,498 s each on 32 vCPUs (AMD EPYC, Intel Xeon).", "def2-TZVPD single points in PySCF, in three functionals in SMD water, 4 runs (59 to 69 atoms): 894 to 1,526 s each on 32 vCPUs (AMD EPYC).", "def2-TZVPD single points in PySCF, in three functionals in SMD water, 5 runs (49 to 56 atoms): 775 to 1,164 s each on 16 vCPUs (AMD EPYC).", "vibrations with outer waters by B3LYP-D4 in C-PCM water, in PySCF, 13 runs (49 to 69 atoms): 1,588 to 8,030 s each on 32 vCPUs (AMD EPYC, Intel Xeon).", "relaxation of the likeliest forms by B3LYP-D4 in C-PCM water, in PySCF (33 atoms): 1,982 s on 16 vCPUs (Intel Xeon).", "def2-TZVPD single points in PySCF, in four functionals in SMD water, and in ωB97M-V also in C-PCM and a vacuum, 4 runs (27 to 33 atoms): 606 to 1,185 s each on 8 vCPUs (AMD EPYC, Intel Xeon).", "vibrations by B3LYP-D4 in C-PCM water, in PySCF (33 atoms): 921 s on 32 vCPUs (AMD EPYC).", "relaxation with outer waters by B3LYP-D4 in C-PCM water, in PySCF, 4 runs (63 to 69 atoms): 810 to 2,406 s each on 32 vCPUs (AMD EPYC, Intel Xeon)."]}